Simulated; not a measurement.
{"formula": "Ca5Pt2Ge", "space_group": "I4/mcm", "property": "relaxed structure and formation energy", "method": {"name": "r²SCAN", "program": "our DFT code", "known_error": "On alloys and other crystals with few anions or none in our tests, it missed measured formation enthalpies by 0.05 eV per atom and volumes by 1.5% on average. Its competing phases and elements may have used any of our builds. Put on one zero, their energies agreed within 0.13 meV per atom in nine of ten, but about one magnetic run in fifty ended in another state."}, "notes": ["A learned potential took the relaxation's first steps, and DFT finished it. No distortion of lower symmetry was looked for, except any that an order of spins or orbitals brings, so the crystal may be unstable against one.", "The values with spin–orbit coupling rest on a further run, with no atom moved. All the others leave it out. In our tests on six compounds, our DFT code and VASP differed by 0.01 eV per atom on average in the coupling's effect on the formation energy.", "The hull is built from a list of measured and predicted phases of these elements, in the same method. Most of those were relaxed by a learned potential and then loosely by DFT, which in a few left the potential's cell as it was.", "In our tests the cohesive energies of 22 transition metals missed by 0.4 eV per atom on average, and a compound carries its elements' errors in proportion.", "The states at the Fermi level are averaged over about 0.1 eV.", "A label such as Ca1 counts that element's sites, in the structure's order.", "The formation energy is relative to fcc Ca, fcc Pt and diamond Ge.", "Our list of phases has no other structure of this formula, so none was compared."], "values": {"formation_energy_eV_per_atom": -0.831, "energy_above_hull_meV_per_atom": 10, "cohesive_energy_eV_per_atom": 4.04, "band_gap_eV": 0.0, "states_at_fermi_level_per_eV_per_atom": 0.55, "unenhanced_sommerfeld_coefficient_mJ_per_K2_per_mol_of_atoms": 1.29, "density_g_per_cm3": 5.27, "volume_Å3_per_atom": 26.14, "magnetic_order": "none", "formation_energy_with_spin_orbit_eV_per_atom": -0.806, "band_gap_with_spin_orbit_eV": 0.0, "states_at_fermi_level_with_spin_orbit_per_eV_per_atom": 0.54, "dimensions_of_bonding": 3, "is_polar": false, "nearest_neighbours_Å": {"Pt–Pt": 2.69, "Ca–Pt": 2.95, "Ca–Ge": 3.24}, "neighbours": {"Ca1": "4 Pt at 3.04 Å, 8 Ca at 3.46 Å and 2 Ge at 3.54 Å", "Ca2": "3 Pt (1 at 2.95 and 2 at 3.05 Å), 2 Ge at 3.24 Å and 4 Ca (2 at 3.46, 1 at 3.55 and 1 at 3.78 Å)", "Pt": "1 Pt at 2.69 Å and 8 Ca (2 at 2.95, 2 at 3.04 and 4 at 3.05 Å)", "Ge": "10 Ca (8 at 3.24 and 2 at 3.54 Å)"}, "lowest_mixture_of_other_formulas": [{"formula": "Ca3Pt2", "space_group": "R-3", "share_of_atoms": 0.625, "formation_energy_eV_per_atom": -0.911, "structure_is_from": "the Materials Project"}, {"formula": "Ca2Ge", "space_group": "Pnma", "share_of_atoms": 0.375, "formation_energy_eV_per_atom": -0.723, "structure_is_from": "the Materials Project"}], "energy_above_that_mixture_meV_per_atom": 10}, "structure": {"cell": {"a": 7.681, "c": 14.179}, "sites": [["Ca", "4c", 0, 0, 0], ["Ca", "16l", 0.1738, 0.6738, 0.1394], ["Pt", "8h", 0.3759, 0.8759, 0], ["Ge", "4a", 0, 0, 0.25]], "relaxed_in": "r²SCAN", "before_relaxation": {"source": "a calculated one from the Alexandria database", "space_group": "I4/mcm", "cell": {"a": 7.743, "c": 14.206}, "sites": [["Ca", "4c", 0, 0, 0], ["Ca", "16l", 0.1722, 0.6722, 0.1388], ["Pt", "8h", 0.3746, 0.8746, 0], ["Ge", "4a", 0, 0, 0.25]]}}, "notes_on_the_results": {"notes": ["The relaxed crystal is itself among the listed phases, one from Alexandria.", "Weak moments appear on a coarse mesh of k-points, but the finest leaves only a net 0.47 μB in its cell of 16 atoms, which counts as a trace."]}, "run_times": {"relaxation_and_ground_state": ["The learned potential PET-MAD, first guess at the structure, which DFT may not use (16 atoms): 11 s on 4 vCPUs (Intel Xeon).", "Our DFT code, r²SCAN single point, 4 runs (16 atoms): from 12 s (75 k-points, light settings) to 24 s (75 k-points, spin-polarised, light settings) on 4 vCPUs (AMD EPYC), summing to 75 s.", "Our DFT code, r²SCAN single point, 2 runs (16 atoms, 245 k-points, spin-polarised): 23 to 28 s each on 16 vCPUs (AMD EPYC).", "Our DFT code, r²SCAN relaxation (16 atoms, 5×5×5 k-mesh, spin-polarised, 5 steps): 30 s on 16 vCPUs (AMD EPYC).", "Our DFT code, r²SCAN single point with band energies (16 atoms, 5×5×5 k-mesh, bands at 70 k-points): 19 s on 16 vCPUs (AMD EPYC).", "Our DFT code, r²SCAN single point with density of states (16 atoms, 75 k-points, 600-point k-mesh for the density of states): 23 s on 16 vCPUs (AMD EPYC).", "Our DFT code, r²SCAN+SOC single point with density of states (16 atoms, 75 k-points, 600-point k-mesh for the density of states): 46 s on 16 vCPUs (AMD EPYC).", "Together these used 51 vCPU-minutes."]}}